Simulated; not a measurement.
{"formula": "ZrFe5B2", "space_group": "Immm", "property": "relaxed structure and formation energy", "method": {"name": "r²SCAN", "program": "dft", "known_error": "On magnetic metals in our tests, it missed measured formation enthalpies by 0.08 eV per atom and volumes by 2% on average. Its competing phases and elements may have used any of our builds. Put on one zero, their energies agreed within 0.13 meV per atom in nine of ten, but about one magnetic run in fifty ended in another state."}, "notes": ["A learned potential took the relaxation's first steps, and DFT finished it. No distortion of lower symmetry was looked for, except any that an order of spins or orbitals brings, so the crystal may be unstable against one.", "The hull is built from a list of measured and predicted phases of these elements, in the same method. Most of those were relaxed by a learned potential and then loosely by DFT, which in a few left the potential's cell as it was.", "In our tests the cohesive energies of 22 transition metals missed by 0.4 eV per atom on average, and a compound carries its elements' errors in proportion.", "The states at the Fermi level are averaged over about 0.1 eV.", "A label such as Fe1 counts that element's sites, in the structure's order.", "The formation energy is relative to ω-Zr (lower in r²SCAN than its usual form), ferromagnetic bcc Fe and α-rhombohedral B.", "Our list of phases has no other structure of this formula, so none was compared.", "r²SCAN puts the magnetic metals Cr, Fe and Co too low in energy beside many of their compounds, so one that has been made can seem unstable, most of all where that element is among its competing phases. In our tests, the formation energies of CoSb, Co₂P, Zr₂Co, HfCo₂, FeGe, FeSi and Cr₃Si lay about 0.1 to 0.2 eV per atom above measured ones, but those of Pt's alloys with Cr or Fe (CrPt₃, FePt, FePt₃ and Fe₃Pt) lay about as far below.", "r²SCAN can give a metal moments that are too large, or that the real one lacks, and can choose the wrong order."], "structure": {"cell": {"a": 3.209, "b": 6.583, "c": 8.473}, "sites": [["Zr", "2a", 0, 0, 0], ["Fe", "2d", 0.5, 0, 0.5], ["Fe", "8l", 0, 0.1862, 0.3404], ["B", "4j", 0.5, 0, 0.2402]], "relaxed_in": "r²SCAN", "before_relaxation": {"source": "a guess, made by putting other elements into a known structure and scaling its cell", "space_group": "Immm", "cell": {"a": 3.463, "b": 6.224, "c": 8.248}, "sites": [["Zr", "2a", 0, 0, 0], ["Fe", "2d", 0.5, 0, 0.5], ["Fe", "8l", 0, 0.193, 0.3444], ["B", "4j", 0.5, 0, 0.2512]]}}, "values": {"formation_energy_eV_per_atom": -0.29, "energy_above_hull_meV_per_atom": 108, "cohesive_energy_eV_per_atom": 5.46, "band_gap_eV": 0.0, "states_at_fermi_level_per_eV_per_atom": 0.31, "unenhanced_sommerfeld_coefficient_mJ_per_K2_per_mol_of_atoms": 0.73, "density_g_per_cm3": 7.28, "volume_Å3_per_atom": 11.18, "magnetic_order": "ferromagnetic", "kind_of_order_is_decided_in_this_method": true, "net_moment_μB_per_formula_unit": 10.85, "dimensions_of_bonding": 3, "is_polar": false, "nearest_neighbours_Å": {"Fe–B": 2.18, "Zr–B": 2.59}, "neighbours": {"Zr": "4 B at 2.59 Å, 14 Fe (8 at 2.94, 4 at 3.13 and 2 at 3.29 Å) and 2 Zr at 3.21 Å", "Fe1": "2 B at 2.20 Å (180° apart), 8 Fe at 2.43 Å and 2 Zr at 3.29 Å [2 more Fe at 3.21 Å]", "Fe2": "3 B (1 at 2.18 and 2 at 2.19 Å), 6 Fe at 2.37 to 2.70 Å and 3 Zr (2 at 2.94 and 1 at 3.13 Å)", "B": "7 Fe (2 at 2.18, 4 at 2.19 and 1 at 2.20 Å) and 2 Zr at 2.59 Å"}, "lowest_mixture_of_other_formulas": [{"formula": "Fe", "share_of_atoms": 0.625}, {"formula": "ZrB2", "space_group": "P6/mmm", "share_of_atoms": 0.375, "formation_energy_eV_per_atom": -1.063, "structure_is_from": "the Materials Project"}], "energy_above_that_mixture_meV_per_atom": 108}, "run_times": {"relaxation_and_ground_state": ["The learned potential PET-OMat, first guess at the structure, which DFT may not use (8 atoms): 13 s on 4 vCPUs (AMD EPYC).", "r²SCAN single point, 13 runs (8 atoms): from 6 s (135 k-points, spin-polarised) to 33 s (576 k-points, spin-polarised, light settings) on 4 vCPUs (AMD EPYC), summing to 4.2 min.", "r²SCAN single point, 12 runs (spin-polarised): from 6 s (8 atoms, 432 k-points, light settings) to 18 s (8 atoms, 1,080 k-points) on 16 vCPUs (AMD EPYC), summing to 2.4 min.", "r²SCAN relaxation, 3 runs (spin-polarised): from 17 s (8 atoms, 540 k-points, 7 steps) to 48 s (16 atoms, 245 k-points, 8 steps) on 16 vCPUs (AMD EPYC), summing to 82 s.", "r²SCAN single point, 2 runs (8 atoms, spin-polarised, light settings): 39 s (432 k-points) and 41 s (576 k-points) on 4 vCPUs (AMD EPYC).", "r²SCAN single point with band energies (8 atoms, 1,152 k-points, bands at 372 k-points, spin-polarised): 22 s on 16 vCPUs (AMD EPYC).", "Together these used 89 vCPU-minutes."]}}